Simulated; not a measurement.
{"title": "B(C₂H₅)₃(g) + NH₂* → NH(B(C₂H₅)₂)* + C₂H₆(g), at a surface In atom on otherwise H-covered InN(0001)", "sort": "exchange with a surface group", "process": "epitaxy on InN from the vapour, or its doping, pretreatment or contamination", "equation": "B(C₂H₅)₃(g) + NH₂* → NH(B(C₂H₅)₂)* + C₂H₆(g)", "surface": "H-covered InN(0001): the face that ends in In. Three top atoms in four bear H, except at the reacting site. The site is two neighbouring top atoms (In and In), of which the first bears NH₂ and the second H. The step takes place at the first of those two atoms. In the equation, * marks a group on the surface.", "molecules": ["triethylborane"], "series": [{"series": "exchange with a surface group, as the reaction changes (crystal: InN; face: (0001); cover of the other sites: H; other atom's group: H; at a surface In atom, with one top atom in four uncovered)", "what_changes": "the reaction", "here": "B(C₂H₅)₃(g) + NH₂* → NH(B(C₂H₅)₂)* + C₂H₆(g)"}, {"series": "exchange with a surface group, as the crystal changes (reaction: B(C₂H₅)₃(g) + NH₂* → NH(B(C₂H₅)₂)* + C₂H₆(g); face: (0001); cover of the other sites: H; other atom's group: H)", "what_changes": "the crystal", "here": "InN, at a surface In atom, with one top atom in four uncovered"}], "method": {"slab": "The slab has 8 atomic layers, and was built at the bulk's r²SCAN+rVV10 lattice constants. Its lowest two layers are held, as is the underside's ending of H on three dangling bonds in four and BF₃ on the fourth. The top's reconstruction and cover were chosen, and weren't tested against others. For this record DFT relaxed all but the 45 held atoms of the slab's 128 (In₄₈B₃N₄₉H₁₉F₉), in a periodic cell of 12.25 by 12.25 Å at 120° (1.30 nm²) that is 30 Å high.", "dft": "Plane-wave PAW DFT in our DFT code, with a cutoff of 570 eV (around which the plane waves fade out), a 2×2 mesh of k-points shifted from Γ by 0.5 and 0.5 of a step, Gaussian smearing of 0.02 eV and a dipole correction. Each gas is one molecule in a box, at the same cutoff. Structures were converged on r²SCAN+rVV10's own forces, to 0.03 eV/Å unless a doubt says otherwise, by our optimiser, in which a learned potential only chooses the next point. Each energy is then a single point with a search for lower electronic states, magnetic ones included. The values in HSE06-D3(BJ), rev-vdW-DF2 and RPBE are such single points on r²SCAN+rVV10's structures, and not those methods' own minima or saddles. RPBE has no dispersion term, so can put a state that dispersion binds, as it does a large adsorbed molecule, far too high.", "search": "Paths were searched with the potential PET-MAD (PET-MAD-S 1.6, learned from r²SCAN without spin), with D3(BJ) added. From 2 choices of reacting atoms it relaxed 143 poses with the bonds half made, tried to climb from 22 of them to saddles, and drove the bonds from 10 other starts, and found 14 paths, repeats included. 3 of the lowest paths were then tried in DFT. The record gives one that runs downhill from the gas if there is one, and otherwise the lowest, preferring those without side reactions. Each saddle has a negative curvature in DFT, and was followed down on both sides. A lower path, or another reaction altogether, may exist. Any barrier between the gas and the path's start wasn't searched for in DFT.", "zero_point_terms": "They are harmonic, from the vibrations of 19 atoms at and around the reacting bonds, with all the others held. Each is for r²SCAN+rVV10's own states, and needn't suit a method whose value is between others. None is given for a value whose free molecule isn't wholly among those atoms.", "warnings": "The optimiser's points go through the program's interface for dynamics, which can warn of a trajectory's energy whenever the search jumps to an unrelated structure. A real change of electronic state at a given structure shows against its single point, and is then listed as a doubt."}, "known_errors": ["This sort of step hasn't been checked against measurements. Where 17 of our saddles' energies from the gas were set against experiments, mostly for small molecules on silicon and metals, r²SCAN+rVV10 was off by 0.38 eV on average (70% of their mean size), and too low in 16. On the same structures the error was 0.30 eV (55%) in rev-vdW-DF2, 0.28 eV (51%) in RPBE.", "In 94 random steps of this kind, a second search with two to four times the tries found a path more than 0.1 eV lower, or one with no barrier, in 6, where barriers averaged 1.0 eV. Six slower ones hadn't ended, and neither search can find a mechanism that wasn't among its routes.", "On our structures, mostly of non-metals, VASP's single points repeated 133 of r²SCAN+rVV10's barriers to 0.008 eV on average (1% of their mean size), and 159 reaction energies to 0.012 eV (1%). A finer k-mesh moved such values by under 0.01 eV on average (under 1%), and by 0.17 eV at most.", "Energies are electronic ones, extrapolated to no smearing, with no zero-point, thermal or entropy terms and no spin–orbit coupling. They hold for this slab and coverage, and the slab's size wasn't varied for this case."], "doubts": ["Some of these results are doubtful; see the notes after them."], "reacting_bonds": {"site_and_mechanism": "the two bonds swap partners", "bonds_to_form": ["B129–N126", "C130–H127"], "bonds_to_break": ["B129–C130", "N126–H127"]}, "outcome": "Two saddles were found on the path.", "values": [{"quantity": "barrier", "definition": "The energy of saddle 2 less that of intermediate 1. It's the path's largest rise from a minimum to a later saddle.", "eV": {"r²SCAN+rVV10": 1.38, "HSE06-D3(BJ)": 1.43, "rev-vdW-DF2": 1.31, "RPBE": 1.36}, "agreement": "The slab's 3 methods with dispersion span 0.12 eV, or 9% of r²SCAN+rVV10's value.", "zero_point_term_to_add_eV": {"r²SCAN+rVV10": -0.14}}, {"quantity": "saddle's energy from the gas", "definition": "The energy of saddle 2 less that of the reactants apart. It's negative where the saddle lies below the gas's level.", "eV": {"r²SCAN+rVV10": -0.37, "HSE06-D3(BJ)": -0.53, "rev-vdW-DF2": -0.28, "RPBE": 0.81}, "agreement": "The slab's 3 methods with dispersion agree on the sign, and span 0.25 eV, or 68% of r²SCAN+rVV10's value. RPBE, without dispersion, has the opposite sign to r²SCAN+rVV10."}, {"quantity": "reverse barrier", "definition": "The energy of saddle 2 less that of the path's end. It's the largest such rise on the way back from the path's end.", "eV": {"r²SCAN+rVV10": 0.88, "HSE06-D3(BJ)": 0.89, "rev-vdW-DF2": 0.89, "RPBE": 1.1}, "agreement": "The slab's 3 methods with dispersion span 0.01 eV, or 1% of r²SCAN+rVV10's value.", "zero_point_term_to_add_eV": {"r²SCAN+rVV10": -0.11}}, {"quantity": "adsorption energy", "definition": "The energy of the path's start less that of the reactants apart. It's negative where the gas binds. In that state N126–B129 formed already, though none of the step's bonds has parted. The value includes a change of the surface's own, in which In6–N126 parted. Only places near the reacting sites were searched.", "eV": {"r²SCAN+rVV10": -1.11, "HSE06-D3(BJ)": -1.28, "rev-vdW-DF2": -0.99, "RPBE": 0.2}, "agreement": "The slab's 3 methods with dispersion agree on the sign, and span 0.29 eV, or 26% of r²SCAN+rVV10's value. RPBE, without dispersion, has the opposite sign to r²SCAN+rVV10."}, {"quantity": "reaction energy", "definition": "The energy of the products apart less that of the reactants apart. It's negative where the step releases energy. The surface after was relaxed from this path's end, and may not be in its lowest form.", "eV": {"r²SCAN+rVV10": -0.74, "HSE06-D3(BJ)": -0.86, "rev-vdW-DF2": -0.75, "RPBE": -0.44}, "agreement": "The slab's 3 methods with dispersion agree on the sign, and span 0.12 eV, or 16% of r²SCAN+rVV10's value. RPBE, without dispersion, has the same sign as r²SCAN+rVV10."}, {"quantity": "reaction energy to the lowest product found", "definition": "The same equation's energy, to the lowest product of a separate search over sites and conformers, which a learned potential proposed and DFT relaxed. No path to that product was calculated. This case's series take this value. In it N126 is bonded to H127, B129 and In6; B129 is bonded to N126, C144 and C137.", "eV": {"r²SCAN+rVV10": -1.38, "HSE06-D3(BJ)": -1.5, "rev-vdW-DF2": -1.29, "RPBE": -0.79}, "agreement": "The slab's 3 methods with dispersion agree on the sign, and span 0.21 eV, or 15% of r²SCAN+rVV10's value. RPBE, without dispersion, has the same sign as r²SCAN+rVV10."}, {"quantity": "reaction energy before anything leaves", "definition": "The energy of the path's end less that of the reactants apart.", "eV": {"r²SCAN+rVV10": -1.26, "HSE06-D3(BJ)": -1.43, "rev-vdW-DF2": -1.17, "RPBE": -0.29}, "agreement": "The slab's 3 methods with dispersion agree on the sign, and span 0.26 eV, or 21% of r²SCAN+rVV10's value. RPBE, without dispersion, has the same sign as r²SCAN+rVV10."}, {"quantity": "desorption energy of what leaves", "definition": "The energy of the products apart less that of the path's end. It includes the surface's relaxation afterwards, and no barrier to it was searched for.", "eV": {"r²SCAN+rVV10": 0.52, "HSE06-D3(BJ)": 0.57, "rev-vdW-DF2": 0.42, "RPBE": -0.15}, "agreement": "The slab's 3 methods with dispersion agree on the sign, and span 0.15 eV, or 29% of r²SCAN+rVV10's value. RPBE, without dispersion, has the opposite sign to r²SCAN+rVV10.", "zero_point_term_to_add_eV": {"r²SCAN+rVV10": -0.04}}], "rate_constants": {"about": "log₁₀ of rates in s⁻¹ over one saddle at one site, by harmonic transition-state theory. Each takes its method's energies, and r²SCAN+rVV10's quantum vibrations of the atoms that the zero-point terms cover, with those under 50 cm⁻¹ raised to that. The spread is that of the methods with dispersion. It isn't the whole error, since tunnelling, other paths, anharmonic motion and the other atoms' entropy are left out. None is given where a barrier is too low for the theory, or from a molecule that the method binds by under 3kT. They haven't been checked against measurements, and aren't rates of growth or etching.", "tables": [{"of": "From intermediate 1 over saddle 2.", "rates": [{"celsius": 400, "log10_per_second": {"r²SCAN+rVV10": 3.6, "HSE06-D3(BJ)": 3.1, "rev-vdW-DF2": 4.1, "RPBE": 3.7}, "spread_in_decades": 1.0}, {"celsius": 550, "log10_per_second": {"r²SCAN+rVV10": 5.3, "HSE06-D3(BJ)": 4.9, "rev-vdW-DF2": 5.7, "RPBE": 5.4}, "spread_in_decades": 0.8}, {"celsius": 700, "log10_per_second": {"r²SCAN+rVV10": 6.5, "HSE06-D3(BJ)": 6.2, "rev-vdW-DF2": 6.8, "RPBE": 6.6}, "spread_in_decades": 0.6}]}, {"of": "Backwards from the path's end over saddle 2. The molecule can desorb instead, so this doesn't rank gases by how readily they react.", "rates": [{"celsius": 400, "log10_per_second": {"r²SCAN+rVV10": 5.8, "HSE06-D3(BJ)": 5.8, "rev-vdW-DF2": 5.8, "RPBE": null}, "spread_in_decades": 0.0}, {"celsius": 550, "log10_per_second": {"r²SCAN+rVV10": 6.9, "HSE06-D3(BJ)": 6.9, "rev-vdW-DF2": 6.9, "RPBE": null}, "spread_in_decades": 0.0}, {"celsius": 700, "log10_per_second": {"r²SCAN+rVV10": 7.6, "HSE06-D3(BJ)": 7.6, "rev-vdW-DF2": 7.6, "RPBE": null}, "spread_in_decades": 0.0}]}]}, "notes": ["Where two minima follow each other on the path, the saddle between them wasn't located. They can differ in conformation or in bonding."], "states": {"about": "All of these are r²SCAN+rVV10's, unless a key names another method. An atom's number is its place in the cell, and a bonded neighbour is any atom within about 1.3 times the sum of the covalent radii, which at a saddle can be a mere contact. Energies count from the surface before the step, with any arriving gas far away. An imaginary wavenumber is from DFT's curvature along a direction that the optimiser's model gave, so its size is a lower limit. Stiff vibrations are the harmonic ones above 1300 cm⁻¹, of the atoms around the reacting bonds alone. A slab's gap and edges are those of the whole thin slab at its k-points, surface states and underside included, so they aren't the material's own. Those points omit Γ, so they can overstate even the slab's gap, and serve only to compare states. Where a molecule has no bound empty level, its LUMO is a state of its box. The dipole is the whole cell's, and is positive where its positive end is on top.", "in_order": [{"state": "the surface before the step", "is": "a minimum", "lengths_Å": {"N126–H127": 1.02}, "stiff_vibrations_per_cm": [1536, 3425, 3518], "bonded_neighbours_Å": {"N126": "H128 1.02, H127 1.02, In6 2.28, In1 2.28", "H127": "N126 1.02"}, "bader_charges_e": {"N126": -1.27, "H127": 0.38}, "gap_eV": {"r²SCAN+rVV10": 1.36, "HSE06-D3(BJ)": 1.98}, "band_edges_from_the_vacuum_eV": {"r²SCAN+rVV10": {"highest_filled": -6.23, "lowest_empty": -4.87}, "HSE06-D3(BJ)": {"highest_filled": -6.67, "lowest_empty": -4.68}}, "dipole_e_Å": 1.06}, {"state": "the arriving gas", "is": "a molecule of BC₆H₁₅", "lengths_Å": {"B129–C130": 1.57}, "bonded_neighbours_Å": {"B129": "C144 1.57, C137 1.57, C130 1.57", "C130": "H135 1.09, H136 1.10, C131 1.54, B129 1.57"}, "bader_charges_e": {"B129": 2.05, "C130": -0.62}, "homo_lumo_gap_eV": {"r²SCAN+rVV10": 5.88, "HSE06-D3(BJ)": 6.75}}, {"state": "the path's start", "is": "a minimum", "energy_eV": -1.11, "lengths_Å": {"B129–N126": 1.64, "C130–H127": 3.13, "B129–C130": 1.69, "N126–H127": 1.02}, "bonded_neighbours_Å": {"N126": "H128 1.02, H127 1.02, B129 1.64, In1 2.20", "H127": "N126 1.02", "B129": "C137 1.62, C144 1.63, C130 1.69, N126 1.64", "C130": "H136 1.11, H135 1.11, C131 1.53, B129 1.69, In6 2.64"}, "bader_charges_e": {"N126": -1.34, "H127": 0.38, "B129": 2.01, "C130": -0.48, "sum over the atoms from the gas": 0.05}, "gap_eV": {"r²SCAN+rVV10": 1.04, "HSE06-D3(BJ)": 1.74}, "dipole_e_Å": 0.75, "other_bonds_since_the_reactants": "In6–C130 formed, and In6–N126 parted"}, {"state": "saddle 1", "is": "a saddle", "energy_eV": -0.94, "lengths_Å": {"B129–N126": 1.6, "C130–H127": 3.3, "B129–C130": 1.94, "N126–H127": 1.02}, "angles_deg": {"C130–B129–N126": 105, "H127–N126–B129": 109, "B129–C130–H127": 39, "N126–H127–C130": 53}, "imaginary_wavenumber_per_cm": 446, "bonded_neighbours_Å": {"N126": "H128 1.02, H127 1.02, B129 1.60, In1 2.25", "H127": "N126 1.02", "B129": "N126 1.60, C137 1.60, C144 1.60, C130 1.94", "C130": "H136 1.09, H135 1.09, C131 1.52, B129 1.94, In6 2.39"}, "bader_charges_e": {"N126": -1.4, "H127": 0.38, "B129": 1.97, "C130": -0.52}, "gap_eV": {"r²SCAN+rVV10": 1.2, "HSE06-D3(BJ)": 1.78}, "dipole_e_Å": 1.0, "other_bonds_since_the_reactants": "In6–C130 formed, and In6–N126 parted"}, {"state": "intermediate 1", "is": "a minimum", "energy_eV": -1.75, "lengths_Å": {"B129–N126": 1.48, "C130–H127": 5.08, "B129–C130": 3.96, "N126–H127": 1.02}, "bonded_neighbours_Å": {"N126": "H128 1.02, H127 1.02, B129 1.48, In1 2.39", "H127": "N126 1.02", "B129": "N126 1.48, C144 1.56, C137 1.56", "C130": "H135 1.09, H136 1.09, C131 1.53, In6 2.20"}, "bader_charges_e": {"N126": -1.52, "H127": 0.41, "B129": 2.12, "C130": -0.31}, "gap_eV": {"r²SCAN+rVV10": 1.38, "HSE06-D3(BJ)": 2.01}, "dipole_e_Å": 1.41, "other_bonds_since_the_reactants": "In6–C130 formed, and In6–N126 parted"}, {"state": "intermediate 2", "is": "a minimum", "energy_eV": -1.59, "lengths_Å": {"B129–N126": 1.48, "C130–H127": 2.54, "B129–C130": 4.44, "N126–H127": 1.02}, "other_bonds_since_the_reactants": "In6–C130 formed, and In6–N126 parted"}, {"state": "saddle 2", "is": "a saddle", "energy_eV": -0.37, "lengths_Å": {"B129–N126": 1.45, "C130–H127": 1.39, "B129–C130": 3.41, "N126–H127": 1.4}, "angles_deg": {"C130–B129–N126": 50, "H127–N126–B129": 115, "B129–C130–H127": 35, "N126–H127–C130": 157}, "imaginary_wavenumber_per_cm": 1365, "bonded_neighbours_Å": {"N126": "H128 1.02, B129 1.45, In1 2.18", "H127": "C130 1.39", "B129": "N126 1.45, C137 1.57, C144 1.58", "C130": "H135 1.10, H136 1.11, H127 1.39, C131 1.53, In6 2.41"}, "bader_charges_e": {"N126": -1.61, "H127": 0.35, "B129": 2.12, "C130": -0.4}, "gap_eV": {"r²SCAN+rVV10": 1.38, "HSE06-D3(BJ)": 2.01}, "dipole_e_Å": 1.13, "other_bonds_since_the_reactants": "In6–C130 formed, and In6–N126 parted"}, {"state": "the path's end", "is": "a minimum", "energy_eV": -1.26, "lengths_Å": {"B129–N126": 1.41, "C130–H127": 1.1, "B129–C130": 3.86, "N126–H127": 2.69}, "bonded_neighbours_Å": {"N126": "H128 1.02, B129 1.41, In1 2.09", "H127": "C130 1.10", "B129": "N126 1.41, C137 1.58, C144 1.59", "C130": "H135 1.09, H136 1.10, H127 1.10, C131 1.52"}, "bader_charges_e": {"N126": -1.66, "H127": -0.03, "B129": 2.12, "C130": -0.01}, "gap_eV": {"r²SCAN+rVV10": 1.33, "HSE06-D3(BJ)": 1.99}, "dipole_e_Å": 0.94, "other_bonds_since_the_reactants": "In6–N126 parted"}, {"state": "the surface after the step", "is": "a minimum", "lengths_Å": {"B129–N126": 1.41}, "stiff_vibrations_per_cm": [1365, 1415, 1463, 2929, 2990, 2995, 3033, 3487], "bonded_neighbours_Å": {"N126": "H128 1.01, B129 1.41, In1 2.09", "B129": "N126 1.41, C137 1.58, C144 1.58"}, "bader_charges_e": {"N126": -1.67, "B129": 2.12}, "gap_eV": {"r²SCAN+rVV10": 1.28, "HSE06-D3(BJ)": 1.98}, "band_edges_from_the_vacuum_eV": {"r²SCAN+rVV10": {"highest_filled": -6.52, "lowest_empty": -5.24}, "HSE06-D3(BJ)": {"highest_filled": -7.08, "lowest_empty": -5.11}}, "dipole_e_Å": 0.78, "other_bonds_since_the_reactants": "In6–N126 parted"}, {"state": "the leaving gas", "is": "a molecule of C₂H₆", "lengths_Å": {"C130–H127": 1.09}, "bonded_neighbours_Å": {"H127": "C130 1.09", "C130": "H136 1.09, H135 1.09, H127 1.09, C131 1.52"}, "bader_charges_e": {"H127": -0.02, "C130": 0.06}, "homo_lumo_gap_eV": {"r²SCAN+rVV10": 8.38, "HSE06-D3(BJ)": 8.79}}]}, "structures": {"about": "Positions in Å of the reacting groups and the atoms that hold them, with the vacuum along +z. The slab is periodic in its plane, so two bonded atoms may be printed a cell apart. The minima and saddles are r²SCAN+rVV10's.", "the path's start": "In1 4.07 0.01 17.29; In6 4.08 3.49 17.12; N126 3.70 0.13 19.46; H127 2.69 0.00 19.52; H128 4.08 -0.73 19.86; B129 4.13 1.32 20.51; C130 4.12 2.78 19.66; C131 3.96 4.07 20.47; H132 4.72 4.13 21.25; H133 4.05 4.98 19.87; H134 2.98 4.09 20.95; H135 3.23 2.63 19.02; H136 5.08 2.78 19.11; C137 5.59 0.89 21.05; C138 6.37 1.95 21.82; H139 7.31 1.57 22.22; H140 6.62 2.80 21.18; H141 5.80 2.34 22.67; H142 5.47 0.01 21.70; H143 6.22 0.54 20.22; C144 2.97 1.40 21.65; C145 2.68 0.08 22.38; H146 1.91 0.20 23.15; H147 2.32 -0.70 21.70; H148 3.57 -0.30 22.88; H149 3.27 2.15 22.40; H150 2.03 1.78 21.22", "saddle 1": "In1 4.08 0.02 17.24; In6 4.07 3.49 17.28; N126 3.75 0.03 19.46; H127 2.76 -0.20 19.52; H128 4.22 -0.83 19.77; B129 4.10 1.14 20.56; C130 4.11 2.81 19.57; C131 4.03 4.04 20.45; H132 4.23 3.81 21.49; H133 4.75 4.81 20.15; H134 3.03 4.48 20.41; H135 3.18 2.38 19.21; H136 5.08 2.45 19.23; C137 5.57 0.84 21.12; C138 6.26 1.94 21.92; H139 7.22 1.60 22.33; H140 6.47 2.81 21.29; H141 5.64 2.27 22.76; H142 5.48 -0.05 21.76; H143 6.24 0.52 20.31; C144 2.91 1.30 21.62; C145 2.65 0.02 22.43; H146 1.82 0.15 23.12; H147 2.40 -0.83 21.78; H148 3.53 -0.26 23.01; H149 3.13 2.11 22.31; H150 1.98 1.59 21.11", "saddle 2": "In1 4.07 0.02 17.25; In6 4.07 3.46 17.24; N126 3.63 0.71 19.28; H127 4.00 2.05 19.19; H128 2.61 0.78 19.29; B129 4.05 0.03 20.49; C130 4.29 3.33 19.64; C131 3.23 3.45 20.73; H132 3.55 4.12 21.53; H133 2.29 3.83 20.34; H134 3.02 2.48 21.18; H135 5.25 2.98 20.03; H136 4.54 4.36 19.32; C137 5.57 -0.20 20.79; C138 6.03 0.48 22.09; H139 7.10 0.31 22.27; H140 5.88 1.56 22.06; H141 5.48 0.10 22.95; H142 5.75 -1.28 20.87; H143 6.21 0.15 19.97; C144 2.95 -0.39 21.55; C145 3.09 -1.84 22.05; H146 2.33 -2.08 22.79; H147 3.00 -2.55 21.23; H148 4.07 -2.00 22.52; H149 3.03 0.28 22.41; H150 1.94 -0.24 21.15", "the path's end": "In1 4.06 -0.02 17.36; In6 4.07 3.51 16.99; N126 3.50 0.12 19.36; H127 4.09 2.74 19.30; H128 2.48 0.15 19.42; B129 4.11 -0.09 20.61; C130 4.05 3.69 19.86; C131 3.16 3.49 21.08; H132 3.13 4.39 21.69; H133 2.14 3.24 20.78; H134 3.54 2.67 21.69; H135 5.08 3.96 20.12; H136 3.64 4.52 19.25; C137 5.68 -0.20 20.72; C138 6.31 0.79 21.72; H139 7.39 0.69 21.76; H140 6.08 1.82 21.46; H141 5.93 0.61 22.73; H142 5.96 -1.22 21.01; H143 6.15 -0.04 19.74; C144 3.20 -0.26 21.90; C145 3.20 -1.73 22.37; H146 2.56 -1.88 23.24; H147 2.86 -2.40 21.58; H148 4.21 -2.05 22.65; H149 3.55 0.37 22.72; H150 2.17 0.05 21.69"}, "notes_on_the_results": {"doubts": ["As relaxed, the surface differs from the surface as it was built and described: it has gained 1 In–N bond.", "The barrier counts from a well 0.64 eV below the whole adsorbed gas, in which a ligand has passed to the surface (In6–C130 formed). It isn't that of a direct exchange."]}, "run_times": ["relaxations with the learned potential PET-MAD and D3(BJ) (128 atoms): 89 s on 8 vCPUs (Intel Xeon).", "search for the step's paths with the learned potential PET-MAD and D3(BJ) (150 atoms): 5,131 s on 16 vCPUs (Intel Xeon).", "r²SCAN+rVV10 relaxation in our DFT code, with the learned potential PET-MAD choosing the steps, 8 runs (128 to 150 atoms): 77 to 976 s each on 16 vCPUs (AMD EPYC, Intel Xeon).", "r²SCAN+rVV10 single point in our DFT code, with a search for lower electronic states, 14 runs (128 to 150 atoms): 154 to 721 s each on 16 vCPUs (AMD EPYC, AMD EPYC 9755, Intel Xeon, Intel Xeon 6975P-C).", "r²SCAN+rVV10 relaxation of a molecule in our DFT code, with the learned potential PET-MAD choosing the steps, 2 runs (8 to 22 atoms): 19 to 59 s each on 8 vCPUs (AMD EPYC).", "r²SCAN+rVV10 single point of a molecule in our DFT code, with a search for lower electronic states, 2 runs (8 to 22 atoms): 19 to 31 s each on 8 vCPUs (AMD EPYC).", "r²SCAN+rVV10 search for saddles and their ends in our DFT code, with the learned potential PET-MAD choosing the steps (150 atoms): 8,661 s on 16 vCPUs (Intel Xeon).", "search for the lowest product with the learned potential PET-MAD and D3(BJ) (150 atoms): 418 s on 16 vCPUs (AMD EPYC).", "rev-vdW-DF2 single point in our DFT code, with a search for lower electronic states, 2 runs (128 to 142 atoms): 114 to 169 s each on 16 vCPUs (AMD EPYC).", "RPBE single point in our DFT code, with a search for lower electronic states, 2 runs (128 to 142 atoms): 131 to 132 s each on 16 vCPUs (AMD EPYC).", "HSE06-D3(BJ) single point in our DFT code, with a search for lower electronic states (142 atoms): 35 s on one H100.", "ωB97M-V single point in our DFT code, with a search for lower electronic states (142 atoms): 89 s on one H100.", "rev-vdW-DF2 single point of a molecule in our DFT code, with a search for lower electronic states, 2 runs (8 to 22 atoms): 22 to 24 s each on 8 vCPUs (AMD EPYC).", "RPBE single point of a molecule in our DFT code, with a search for lower electronic states, 2 runs (8 to 22 atoms): 10 to 14 s each on 8 vCPUs (AMD EPYC).", "HSE06-D3(BJ) single point of a molecule in our DFT code, with a search for lower electronic states, 2 runs (8 to 22 atoms): 21 to 42 s each on 8 vCPUs (AMD EPYC).", "HSE06-D3(BJ) single point in our DFT code, with a search for lower electronic states (128 atoms): 29 s on one H200.", "rev-vdW-DF2 single points on 6 structures in our DFT code, with a search for lower electronic states (150 atoms): 1,142 s on 16 vCPUs (Intel Xeon).", "RPBE single points on 6 structures in our DFT code, with a search for lower electronic states (150 atoms): 861 s on 16 vCPUs (AMD EPYC).", "HSE06-D3(BJ) single points on 6 structures in our DFT code, with a search for lower electronic states (150 atoms): 202 s on one H100.", "r²SCAN+rVV10 force constants by finite differences in our DFT code, 7 runs (128 to 150 atoms): 587 to 3,841 s each on 16 vCPUs (AMD EPYC, Intel Xeon).", "r²SCAN+rVV10 force constants by finite differences in our DFT code, 2 runs (8 to 22 atoms): 163 to 631 s each on 8 vCPUs (AMD EPYC)."]}